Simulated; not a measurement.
{"formula": "AgIn5Se4S4", "space_group": "P-42m", "property": "quasiparticle band gap", "method": {"name": "G₀W₀ from r²SCAN, without phonons or spin–orbit coupling, but for the values that name the coupling", "program": "dft", "known_error": "In our tests on 16 compounds of silver, whose filled d levels lie near the valence top, G₀W₀ from r²SCAN was 0.2 eV narrower than the measured gap on average."}, "notes": ["For the gap with spin–orbit coupling, each band edge is moved as the coupling moves it in r²SCAN.", "The DFT code gives the quasiparticle levels, and our own scripts extrapolate them in plane waves and k-points and interpolate them onto a denser mesh of k-points."], "values": {"band_gap_eV": 1.43, "gap_type": "indirect", "valence_top_at": "A", "conduction_bottom_at": "Γ", "least_direct_gap_eV": 1.59, "least_direct_gap_at": "Γ", "numerical_error_eV": 0.06, "quasiparticle_weight_at_valence_top": 0.76, "quasiparticle_weight_at_conduction_bottom": 0.79, "gap_between_the_same_states_in_r²SCAN_eV": 0.67, "gap_between_the_same_states_with_bare_exchange_eV": 6.7, "band_gap_with_spin_orbit_eV": 1.43, "least_direct_gap_with_spin_orbit_eV": 1.56}, "structure": {"cell": {"a": 5.71, "c": 11.484}, "sites": [["Ag", "1a", 0, 0, 0], ["In", "1b", 0.5, 0.5, 0.5], ["In", "4m", 0, 0.5, 0.2566], ["Se", "4n", 0.2755, 0.2755, 0.1227], ["S", "4n", 0.2338, 0.2338, 0.6081]], "relaxed_in": "r²SCAN+rVV10", "starting_structure": "a calculated one, made by putting other elements into a structure from the Materials Project or the Crystallography Open Database and relaxing it with the learned potential PET-OMat"}, "ground_state": {"method": "r²SCAN+rVV10", "program": "dft", "energy_above_hull_meV_per_atom": 37, "band_gap_eV": 0.64, "magnetic_order": "none"}, "notes_on_the_results": {"notes": ["G₀W₀ starts from r²SCAN without rVV10, whose gap on this structure is 0.67 eV.", "On 64 k-points, with the screening and the empty bands cut off at 100 eV, G₀W₀'s gap is an unconverged 1.31 eV. Extrapolating the mesh, from 32 and 64 points, changes that by +0.02 eV. Extrapolating the basis, by runs with harder PAW files and cutoffs of up to 260 eV on a coarser mesh, and by a remainder that is fitted to higher cutoffs in small cells, changes it by +0.09 eV. The numerical error is about ±0.06 eV, mostly from the basis.", "Spin–orbit coupling changes r²SCAN's gap by under 0.02 eV."]}, "run_times": {"this_property": ["G₀W₀@r²SCAN quasiparticle energies with their ground state, 3 runs (14 atoms): from 36 s (18 k-points, 936 bands, 100 eV screening cutoff) to 53 s (32 k-points, 936 bands, 100 eV screening cutoff) on 16 vCPUs, summing to 2.1 min.", "G₀W₀@r²SCAN quasiparticle energies with their ground state, 3 runs (14 atoms, 2 k-points): from 25 s (936 bands, 100 eV screening cutoff) to 1.7 min (1,908 bands, 165 eV screening cutoff) on 4 vCPUs (Intel Xeon), summing to 3.0 min.", "G₀W₀@r²SCAN quasiparticle energies with their ground state (14 atoms, 64 k-points, 936 bands, 100 eV screening cutoff): 61 s on 60 vCPUs (Intel Xeon).", "r²SCAN+rVV10 single point with band energies, 2 runs (14 atoms, 64 k-points): 20 s (bands at 7 k-points) and 21 s (bands at 8 k-points) on 4 vCPUs (Intel Xeon).", "r²SCAN single point, 2 runs (14 atoms): 11 s (32 k-points) and 23 s (100 k-points) on 4 vCPUs (AMD EPYC).", "r²SCAN single point with band energies (14 atoms, 64 k-points, bands at 59 k-points): 17 s on 16 vCPUs (AMD EPYC).", "r²SCAN single point with band energies (14 atoms, 64 k-points, bands at 14 k-points): 20 s on 4 vCPUs (AMD EPYC).", "r²SCAN+SOC single point with band energies (14 atoms, 75 k-points, with a search for the band edges over many further k-points): 37 s on 16 vCPUs (Intel Xeon).", "Together these used 2.1 vCPU-hours."]}}